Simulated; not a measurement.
{"title": "SiBr₂ leaving (*Si)₂SiBr₂, on Si(100)-(2×1), with one Br on each dimer atom (after 1 HBr)", "sort": "desorption of a product", "process": "chemical etching, by neutral molecules or atoms in a vacuum, with no ions, light or solvent", "equation": "(*Si)₂SiBr₂ → the surface without it + SiBr₂(g)", "notation": "A star marks an atom that is bound to the rest of the solid, a dot a dangling bond, and (g) one molecule or atom in the gas.", "surface": "Si(100)-(2×1), with one Br on each dimer atom. The surface had already been through (*Si)₂(*SiBr)SiBr + HBr(g) → (*Si)₂SiBr₂ + *SiHBr. Each earlier step gave the lowest such product that a search found, whatever its barrier.", "series": [{"series": "A surface atom desorbs with its end groups (the atom's end groups: Br₂; the atom's bonds to the solid: 2; the earlier steps: 1 × HBr; what leaves with it: Br₂)", "what_changes": "the surface and its site", "here": "Si(100)-(2×1), with one Br on each dimer atom; site 1; (*Si)₂SiBr₂"}, {"series": "A surface atom desorbs with its end groups (the surface: Si(100)-(2×1), with one X on each dimer atom; the site: 1; the atom's end groups: X₂; the atom's bonds to the solid: 2; the earlier steps: 1 × HX; what leaves with it: X₂)", "what_changes": "the halogen X", "here": "Br"}], "method": {"slab": "The slab was cut from the bulk crystal, with 7 atomic layers and an H-capped back. The lowest 2 layers and their H are held. For this record DFT relaxed all but the 32 held atoms of the slab's 82 (Si₅₆H₁₇Br₉), in a periodic cell of 10.87 by 10.87 Å at 90° (1.18 nm²) that is 27.5 Å high.", "dft": "Plane-wave PAW DFT, with a cutoff of 510 eV (around which the plane waves fade out), a 2×2 mesh of k-points shifted from Γ by 0.5 and 0.5 of a step, Gaussian smearing of 0.01 eV and a dipole correction. Each gas is one molecule in a box, at the same cutoff. Structures were converged on r²SCAN+rVV10's own forces, to 0.03 eV/Å unless a doubt says otherwise, by our optimiser, in which a learned potential only chooses the next point. Each energy is then a single point with a search for lower electronic states, magnetic ones included. The values in HSE06-D3(BJ), rev-vdW-DF2 and RPBE are such single points on r²SCAN+rVV10's structures, and not those methods' own minima or saddles. RPBE has no dispersion term, so can put a state that dispersion binds, as it does a large adsorbed molecule, far too high.", "search": "Paths were searched with the potential PET-MAD (PET-MAD-S 1.6, learned from r²SCAN without spin), with D3(BJ) added. From 2 choices of reacting atoms it relaxed 98 poses with the bonds half made, tried to climb from 10 of them to saddles, and drove the bonds from 10 other starts, and found 12 paths, repeats included. The choices were of these sorts: directly; with its two neighbours drawn together. 6 of the lowest paths were then tried in DFT. The record gives the lowest, preferring those without side reactions. Each saddle has a negative curvature in DFT, and was followed down on both sides. A lower path, or another reaction altogether, may exist. Beside those counts, a second search from 29 new starts, with another learned potential, offered DFT no further path. The lowest product was also sought by a second search, from new starts.", "clusters": "A value “on a cluster” is the slab's in HSE06-D3(BJ), plus the named method's less HSE06-D3(BJ)'s on H17Br3Si12, which is cut from each structure around the reacting atoms, with H on its 17 cut bonds. A gas is its own cluster. Those runs are the DFT code's, all-electron and scalar-relativistic, with the functionals in x2c-TZVPPall with added diffuse functions, and with no counterpoise correction. Whatever the cluster leaves out, such as most of a molecule's binding by dispersion, stays the hybrid's. As a test of the cut, the change from r²SCAN+rVV10 to HSE06-D3(BJ) in the barrier differs by 0.04 eV between cluster and slab, or 2% of that value.", "zero_point_terms": "They are harmonic, from the vibrations of 11 atoms at and around the reacting bonds, with all the others held."}, "known_errors": ["Against seven measured activation energies of eliminations from silanes, halodisilanes and germanes in the gas, r²SCAN+rVV10 with zero-point terms was off by 0.18 eV on average (8%), and missed our mark on the changes between like reactions (0.28 eV off, or about 100% of their mean size). On those molecules ωB97M-V (7%) and CCSD(T) (5%) met our marks. Taking SiF₂, SiCl₂, GeCl₂ or GeBr₂ out of a whole dimer on a perfect (100) terrace needed about twice the energy that their measured desorption temperatures imply (2.1 eV or 93% more, for an assumed prefactor of 10¹⁴ per second), which missed our mark, so a real face probably loses them by another route.", "In a random 44 steps with a whole barrier, a harder search from another seed moved that by a mean 0.04 eV (3%), and lowered no highest saddle by over 0.05 eV, but in two it found only a barrier 0.3 or 0.5 eV (5 or 48%) higher. Of eight with a partial or stray path, it lowered one by 1.05 eV (75% of those barriers' mean). Of 11 with no barrier, it gave a saddle in one. ", "Energies are electronic ones, extrapolated to no smearing, with no zero-point, thermal or entropy terms and no spin–orbit coupling. They hold for this slab and coverage, and the slab's size wasn't varied for this case.", "A surface that earlier steps prepared may not be in its lowest form. "], "doubts": ["Some of these results are doubtful; see the notes after them."], "reacting_bonds": {"mechanism_searched": "The reacting Si atom and its Br₂ are drawn away from every atom that holds them.", "site_and_mechanism": "with its two neighbours drawn together", "bonds_to_break": ["Si49–Si41", "Si49–Si48"], "pairs_that_the_search_drew_together": ["Si41–Si48"]}, "outcome": "One saddle was found on the path. The step's largest rise is from the surface before the step to the products apart.", "values": [{"quantity": "barrier", "definition": "The energy of the saddle less that of the surface before the step.", "eV": {"r²SCAN+rVV10": 1.91, "HSE06-D3(BJ)": 1.96, "rev-vdW-DF2": 1.5, "RPBE": 1.21, "ωB97M-V on a cluster": 2.02}, "agreement": "The slab's 3 methods with dispersion span 0.46 eV, or 24% of r²SCAN+rVV10's value.", "zero_point_term_to_add_eV": {"r²SCAN+rVV10": -0.07}}, {"quantity": "reverse barrier", "definition": "The energy of the saddle less that of the path's end.", "eV": {"r²SCAN+rVV10": 0.14, "HSE06-D3(BJ)": 0.08, "rev-vdW-DF2": 0.17, "RPBE": 0.41, "ωB97M-V on a cluster": 0.19}, "agreement": "The slab's 3 methods with dispersion span 0.09 eV, or 64% of r²SCAN+rVV10's value.", "zero_point_term_to_add_eV": {"r²SCAN+rVV10": 0.0}}, {"quantity": "largest rise", "definition": "Each method's own largest rise from one state to a later one, between the reactants and the products, among the states that it calculated. In r²SCAN+rVV10 it's from the surface before the step to the products apart.", "eV": {"r²SCAN+rVV10": 2.32, "HSE06-D3(BJ)": 2.72, "rev-vdW-DF2": 1.83, "RPBE": 1.21, "ωB97M-V on a cluster": 2.53}, "agreement": "The slab's 3 methods with dispersion span 0.89 eV, or 38% of r²SCAN+rVV10's value.", "zero_point_term_to_add_eV": {"r²SCAN+rVV10": -0.08}}, {"quantity": "reaction energy", "definition": "The energy of the products apart less that of the surface before the step. It's negative where the step releases energy. The surface after is the lowest of 2 relaxed forms.", "eV": {"r²SCAN+rVV10": 2.32, "HSE06-D3(BJ)": 2.72, "rev-vdW-DF2": 1.83, "RPBE": 0.36, "ωB97M-V on a cluster": 2.53}, "agreement": "The slab's 3 methods with dispersion agree on the sign, and span 0.89 eV, or 38% of r²SCAN+rVV10's value. RPBE, without dispersion, has the same sign as r²SCAN+rVV10.", "zero_point_term_to_add_eV": {"r²SCAN+rVV10": -0.08}}, {"quantity": "reaction energy before anything leaves", "definition": "The energy of the path's end less that of the surface before the step.", "eV": {"r²SCAN+rVV10": 1.78, "HSE06-D3(BJ)": 1.88, "rev-vdW-DF2": 1.33, "RPBE": 0.8, "ωB97M-V on a cluster": 1.83}, "agreement": "The slab's 3 methods with dispersion agree on the sign, and span 0.55 eV, or 31% of r²SCAN+rVV10's value. RPBE, without dispersion, has the same sign as r²SCAN+rVV10.", "zero_point_term_to_add_eV": {"r²SCAN+rVV10": -0.07}}, {"quantity": "desorption energy of what leaves", "definition": "The energy of the products apart less that of the path's end. It includes the surface's relaxation afterwards, and no barrier to it was searched for.", "eV": {"r²SCAN+rVV10": 0.54, "HSE06-D3(BJ)": 0.85, "rev-vdW-DF2": 0.5, "RPBE": -0.44, "ωB97M-V on a cluster": 0.69}, "agreement": "The slab's 3 methods with dispersion agree on the sign, and span 0.35 eV, or 65% of r²SCAN+rVV10's value. RPBE, without dispersion, has the opposite sign to r²SCAN+rVV10.", "zero_point_term_to_add_eV": {"r²SCAN+rVV10": -0.02}}], "rate_constants": {"about": "log₁₀ of rates in s⁻¹ over one saddle at one site, by harmonic transition-state theory. Each takes its method's energies, and r²SCAN+rVV10's quantum vibrations of the atoms that the zero-point terms cover, with those under 50 cm⁻¹ raised to that. The spread is that of the methods with dispersion. It isn't the whole error, since tunnelling, other paths, anharmonic motion and the other atoms' entropy are left out. None is given where a barrier is too low for the theory, or from a molecule that the method binds by under 3kT. They haven't been checked against measurements, and aren't rates of growth or etching.", "tables": [{"of": "From the surface before the step over the saddle. The products lie above this saddle, so the whole step can be far slower.", "rates": [{"celsius": 25, "log10_per_second": {"r²SCAN+rVV10": -17.9, "HSE06-D3(BJ)": -18.7, "rev-vdW-DF2": -11.0, "RPBE": -6.0, "ωB97M-V on a cluster": -19.7}, "spread_in_decades": 8.7}, {"celsius": 250, "log10_per_second": {"r²SCAN+rVV10": -4.1, "HSE06-D3(BJ)": -4.6, "rev-vdW-DF2": -0.2, "RPBE": 2.6, "ωB97M-V on a cluster": -5.2}, "spread_in_decades": 5.0}, {"celsius": 600, "log10_per_second": {"r²SCAN+rVV10": 3.2, "HSE06-D3(BJ)": 2.9, "rev-vdW-DF2": 5.6, "RPBE": 7.2, "ωB97M-V on a cluster": 2.6}, "spread_in_decades": 3.0}]}, {"of": "Backwards from the path's end over the saddle.", "rates": [{"celsius": 25, "log10_per_second": {"r²SCAN+rVV10": 9.7, "HSE06-D3(BJ)": 10.6, "rev-vdW-DF2": 9.1, "RPBE": null, "ωB97M-V on a cluster": 8.9}, "spread_in_decades": 1.7}, {"celsius": 250, "log10_per_second": {"r²SCAN+rVV10": 10.7, "HSE06-D3(BJ)": 11.2, "rev-vdW-DF2": 10.4, "RPBE": null, "ωB97M-V on a cluster": 10.2}, "spread_in_decades": 1.0}, {"celsius": 600, "log10_per_second": {"r²SCAN+rVV10": 11.2, "HSE06-D3(BJ)": 11.5, "rev-vdW-DF2": 11.0, "RPBE": null, "ωB97M-V on a cluster": 11.0}, "spread_in_decades": 0.5}]}]}, "notes": ["A separate search over sites and conformers found no product of this equation alone that lies more than 0.05 eV below this path's."], "states": {"about": "All of these are r²SCAN+rVV10's, unless a key names another method. An atom's number is its place in the cell, and a bonded neighbour is any atom within about 1.3 times the sum of the covalent radii, which at a saddle can be a mere contact. Energies count from the surface before the step, with any arriving gas far away. An imaginary wavenumber is from DFT's curvature along a direction that the optimiser's model gave, so its size is a lower limit. Bader's charges are left out where their basins were doubtful, and on a slab with covalent bonds between like atoms, where their signs can mislead. Löwdin's are on another scale, and are too positive by the electrons that their orbitals miss, as their mean shows. A slab's gap and edges are those of the whole thin slab at its k-points, surface states and underside included, so they aren't the material's own. Those points omit Γ, so they can overstate even the slab's gap, and serve only to compare states. Where a molecule has no bound empty level, its LUMO is a state of its box. The dipole is the whole cell's, and is positive where its positive end is on top.", "in_order": [{"state": "the surface before the step", "is": "a minimum", "energy_eV": 0.0, "lengths_Å": {"Si49–Si41": 2.38, "Si49–Si48": 2.36, "Si41–Si48": 3.84}, "bonded_neighbours_Å": {"Si41": "Si50 2.34, Si37 2.35, Si49 2.38, Si34 2.40", "Si48": "Si49 2.36, Si56 2.36, Si36 2.37, Si33 2.38", "Si49": "Br81 2.25, Br73 2.25, Si48 2.36, Si41 2.38"}, "loewdin_charges_e": {"Si41": 0.0, "Si48": -0.01, "Si49": 0.49, "mean of all atoms": 0.04}, "gap_eV": {"r²SCAN+rVV10": 1.52, "HSE06-D3(BJ)": 1.97}, "band_edges_from_the_vacuum_eV": {"r²SCAN+rVV10": {"highest_filled": -5.93, "lowest_empty": -4.42}, "HSE06-D3(BJ)": {"highest_filled": -6.24, "lowest_empty": -4.28}}, "dipole_e_Å": -0.49}, {"state": "the path's start", "is": "a minimum", "energy_eV": 0.0, "lengths_Å": {"Si49–Si41": 2.38, "Si49–Si48": 2.37, "Si41–Si48": 3.84}}, {"state": "the saddle", "is": "a saddle", "energy_eV": 1.91, "lengths_Å": {"Si49–Si41": 4.3, "Si49–Si48": 3.29, "Si41–Si48": 3.14}, "imaginary_wavenumber_per_cm": 39, "bonded_neighbours_Å": {"Si41": "Si37 2.36, Si34 2.38, Si50 2.45", "Si48": "Si36 2.35, Si33 2.39, Si56 2.42", "Si49": "Br73 2.24, Br81 2.25, Br80 2.88"}, "loewdin_charges_e": {"Si41": 0.01, "Si48": 0.01, "Si49": 0.4, "mean of all atoms": 0.04}, "gap_eV": {"r²SCAN+rVV10": 0.93, "HSE06-D3(BJ)": 1.29}, "dipole_e_Å": -0.53, "other_bonds_since_the_reactants": "Si49–Br80 formed"}, {"state": "the path's end", "is": "a minimum", "energy_eV": 1.78, "lengths_Å": {"Si49–Si41": 5.05, "Si49–Si48": 4.02, "Si41–Si48": 3.02}, "bonded_neighbours_Å": {"Si41": "Si37 2.36, Si34 2.38, Si50 2.47", "Si48": "Si36 2.36, Si33 2.38, Si56 2.47", "Si49": "Br81 2.26, Br73 2.28, Br80 2.86"}, "loewdin_charges_e": {"Si41": 0.04, "Si48": 0.03, "Si49": 0.35, "mean of all atoms": 0.04}, "gap_eV": {"r²SCAN+rVV10": 0.92, "HSE06-D3(BJ)": 1.31}, "dipole_e_Å": -0.66, "other_bonds_since_the_reactants": "Si49–Br80 formed"}, {"state": "the surface after the step", "is": "a minimum", "lengths_Å": {"Si41–Si48": 3.02}, "bonded_neighbours_Å": {"Si41": "Si37 2.35, Si34 2.37, Si50 2.47", "Si48": "Si36 2.35, Si33 2.37, Si56 2.47"}, "loewdin_charges_e": {"Si41": 0.03, "Si48": 0.03, "mean of all atoms": 0.04}, "gap_eV": {"r²SCAN+rVV10": 0.93, "HSE06-D3(BJ)": 1.33}, "band_edges_from_the_vacuum_eV": {"r²SCAN+rVV10": {"highest_filled": -6.03, "lowest_empty": -5.1}, "HSE06-D3(BJ)": {"highest_filled": -6.34, "lowest_empty": -5.0}}, "dipole_e_Å": -0.5}, {"state": "the leaving gas", "is": "a molecule of SiBr₂", "bonded_neighbours_Å": {"Si49": "Br81 2.25, Br73 2.25"}, "loewdin_charges_e": {"Si49": 0.46, "mean of all atoms": 0.06}, "homo_lumo_gap_eV": {"r²SCAN+rVV10": 2.97, "HSE06-D3(BJ)": 3.72}}]}, "structures": {"about": "Positions in Å of the reacting groups and the atoms that hold them, with the vacuum along +z. The minima and saddles are r²SCAN+rVV10's. The slab is periodic in its plane, so two bonded atoms may be printed a cell apart.", "the path's start": "Si33 -0.01 5.46 12.49; Si34 2.70 8.14 12.53; Si36 2.73 2.76 12.32; Si37 5.45 5.41 12.26; Si41 4.17 6.69 13.75; Si48 1.38 4.04 13.80; Si49 2.80 5.35 15.17; Si50 5.96 7.63 14.95; Si56 0.47 2.20 14.96; Br73 1.79 7.21 15.97; Br80 -0.22 2.53 17.04; Br81 2.91 4.42 17.21", "the saddle": "Si33 0.04 5.44 12.47; Si34 2.72 8.12 12.47; Si36 2.75 2.78 12.26; Si37 5.37 5.41 12.25; Si41 3.88 6.47 13.74; Si48 1.67 4.25 13.75; Si49 2.72 3.70 16.82; Si50 5.77 7.52 14.91; Si56 0.61 2.37 14.84; Br73 2.77 5.91 17.21; Br80 -0.03 2.86 16.98; Br81 3.42 2.97 18.83", "the path's end": "Si33 0.02 5.45 12.46; Si34 2.71 8.13 12.46; Si36 2.76 2.78 12.28; Si37 5.38 5.38 12.27; Si41 3.84 6.46 13.71; Si48 1.70 4.33 13.72; Si49 2.76 3.21 17.43; Si50 5.74 7.49 14.92; Si56 0.68 2.41 14.88; Br73 2.80 5.48 17.58; Br80 -0.05 2.82 17.00; Br81 2.76 2.60 19.60"}, "notes_on_the_results": {"doubts": ["The layer is crowded, with a Br of the reacting atom 3.08 Å from another atom's, and the energies include that strain or its relief."]}, "run_times": ["search for the lowest product with the learned potential PET-MAD and D3(BJ), 2 runs (82 atoms): 71 to 134 s each on 16 vCPUs (AMD EPYC, Intel Xeon).", "r²SCAN+rVV10 relaxation, with the learned potential PET-MAD choosing the steps, 7 runs (79 to 82 atoms): 28 to 115 s each on 16 vCPUs (AMD EPYC, Intel Xeon).", "r²SCAN+rVV10 single point, with a search for lower electronic states, 11 runs (79 to 82 atoms): 45 to 190 s each on 16 vCPUs (AMD EPYC, Intel Xeon).", "r²SCAN+rVV10 relaxation of a molecule in the DFT code, with the learned potential PET-MAD choosing the steps, 2 runs (2 to 3 atoms): 11 to 21 s each on 8 vCPUs (AMD EPYC).", "r²SCAN+rVV10 single point of a molecule in the DFT code, with a search for lower electronic states, 2 runs (2 to 3 atoms): 13 to 37 s each on 8 vCPUs (AMD EPYC).", "relaxations with the learned potential PET-MAD and D3(BJ) (82 atoms): 184 s on 8 vCPUs (AMD EPYC).", "search for the step's paths with the learned potential PET-MAD and D3(BJ) (82 atoms): 1,626 s on 16 vCPUs (AMD EPYC).", "starts for a second search with the learned potential PET-MAD and D3(BJ) (82 atoms): 189 s on 8 vCPUs (AMD EPYC).", "searches for saddles and their ends with a learned potential, and not DFT (82 atoms): 65 s on one shared H100.", "r²SCAN+rVV10 search for saddles and their ends in the DFT code, with the learned potential PET-MAD choosing the steps (82 atoms): 2,601 s on 16 vCPUs (AMD EPYC).", "first guesses at the step's saddles with the learned potential PET-MAD and D3(BJ) (82 atoms): 206 s on 16 vCPUs (AMD EPYC).", "relaxations with a learned potential, and not DFT (79 atoms): 8 s on one shared H100.", "checks of the proposed structures with the learned potential PET-MAD and D3(BJ) (82 atoms): 25 s on 8 vCPUs (AMD EPYC).", "rev-vdW-DF2 single point of a molecule in the DFT code, with a search for lower electronic states (3 atoms): 13 s on 8 vCPUs (AMD EPYC).", "RPBE single point of a molecule in the DFT code, with a search for lower electronic states (3 atoms): 7 s on 8 vCPUs (AMD EPYC).", "HSE06-D3(BJ) single point of a molecule in the DFT code, with a search for lower electronic states (3 atoms): 12 s on 8 vCPUs (AMD EPYC).", "rev-vdW-DF2 single point, with a search for lower electronic states (82 atoms): 89 s on 16 vCPUs (Intel Xeon).", "RPBE single point, with a search for lower electronic states (82 atoms): 55 s on 16 vCPUs (Intel Xeon).", "HSE06-D3(BJ) single point, with a search for lower electronic states (82 atoms): 14 s on one H200.", "rev-vdW-DF2 single points on 3 structures in the DFT code, with a search for lower electronic states (82 atoms): 195 s on 16 vCPUs (AMD EPYC).", "RPBE single points on 3 structures in the DFT code, with a search for lower electronic states (82 atoms): 183 s on 16 vCPUs (Intel Xeon).", "HSE06-D3(BJ) single points on 3 structures in the DFT code, with a search for lower electronic states (82 atoms): 40 s on one H100.", "r²SCAN+rVV10 force constants by finite differences in the DFT code, 4 runs (79 to 82 atoms): 320 to 454 s each on 16 vCPUs (AMD EPYC).", "r²SCAN+rVV10 force constants by finite differences in the DFT code (3 atoms): 37 s on 8 vCPUs (AMD EPYC).", "single points of a molecule or a capped cluster in HSE06-D3(BJ), ωB97M-V, r²SCAN+rVV10, in a triple-zeta basis, in the DFT code, 3 runs (32 atoms): 35 to 59 s each on 16 vCPUs (AMD EPYC).", "single points of a molecule or a capped cluster in HSE06-D3(BJ), ωB97M-V, r²SCAN+rVV10, in a triple-zeta basis, in the DFT code, 2 runs (3 to 29 atoms): 7 to 59 s each on 8 vCPUs (AMD EPYC)."]}